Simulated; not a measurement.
{"formula": "Cs2BaNp2S7", "space_group": "I4/mmm", "property": "orbital make-up of the electronic states", "method": {"name": "r²SCAN+rVV10, with Löwdin's projections of the states", "program": "our DFT code", "known_error": "In our tests on 61 crystals, our DFT code and VASP agreed within 0.05 eV on a centre and 1 point on a share nine times in ten, but another choice of orbitals often changes a share by 10 to 60% of itself, and typically moves a centre by 0.1 eV, or by 0.3 for an early metal's d and 0.7 for a metal's p."}, "notes": ["Our DFT code projects the states on free atoms' orbitals, made orthogonal by Löwdin's method, and our own script averages over energy, so counts and shares are approximate.", "A shell's centre is the mean energy of the middle 80% of its filled states, over all its element's atoms, and its marks are the means around their 10% and 90% points. Its count includes its share of the bonds, so a formally empty shell has one too.", "Energies are from the valence-band top, and states are counted down to −12 eV, or −17 for Cs 5p, Ba 5p, Np 6d and S 3p. A shell may have gaps between its marks, so its centre is a mean and needn't be a level. Weight in a distant band can pull a mark far out, and the centre too.", "In reality the 5f states of Np are much changed by spin–orbit coupling and by correlation, which are left out, so their figures are only a rough guide.", "The shares of the highest filled and the lowest empty state are means over any states that are degenerate with them. Those within 0.3 eV can differ, since a flatter band nearby can outweigh that state.", "The rest of the states lies in shells that aren't named, such as most elements' outer s, or in no orbital, as between the atoms. Most metals' empty p shells aren't projected on, so their neighbours' counts and shares take in part of that weight.", "The empty d shell of Ba is projected on for the shares, and not for the counts.", "The empty d shell of Cs isn't projected on, so the other atoms' shares take in part of that weight.", "The d shells of Ba and Np are wide enough to take in part of the neighbours' states, so their weight in the filled states can be too high.", "These states are calculated without spin–orbit coupling, which would split Ba 5p and Cs 5p.", "The remaining notes are on the crystal's structure and ground state.", "A partly filled 5f shell has several states in r²SCAN, and a calculation can end in one that is up to 0.1 eV per atom above the lowest, with another gap and another ranking of the magnetic orders.", "The ground state's moments on neptunium are the spins alone, without the orbital moments that spin–orbit coupling brings. The real moments on neptunium, and their order, may be quite different, or they may vanish.", "r²SCAN puts the filled 5f levels of neptunium too high and the empty ones too low, so the real gap may be much wider than r²SCAN's.", "With spin–orbit coupling a gap in r²SCAN+rVV10 is usually too narrow, so it needn't be nearer the real one than the gap without.", "r²SCAN+rVV10 can choose the wrong magnetic order, or give one to a crystal that really has none."], "caution": "The crystal's structure or ground state is in some doubt; see the notes after the results.", "values": {"filled_shells": {"Cs 5p": {"electrons_per_atom": 6.0, "centre_eV": -7.7, "lower_mark_eV": -7.8, "upper_mark_eV": -7.6}, "Ba 5p": {"electrons_per_atom": 6.0, "centre_eV": -12.85, "lower_mark_eV": -13.1, "upper_mark_eV": -12.1}, "Np 6d": {"electrons_per_atom": 2.7, "centre_eV": null, "lower_mark_eV": null, "upper_mark_eV": -1.8}, "Np 5f": {"electrons_per_atom": 3.9, "centre_eV": -1.26, "lower_mark_eV": -2.3, "upper_mark_eV": -0.3}, "S 3p": {"electrons_per_atom": 4.6, "centre_eV": -1.99, "lower_mark_eV": -3.5, "upper_mark_eV": -0.8}}, "shares_within_0.3_eV_of_the_valence_band_top_percent": {"S 3p": 52, "Np 5f": 43, "Ba 5d": 2, "Np 6d": 1, "the rest": 2}, "shares_within_0.3_eV_of_the_conduction_band_bottom_percent": {"Np 5f": 74, "S 3p": 19, "Np 6d": 3, "Ba 5d": 1, "the rest": 3}, "shares_of_the_highest_filled_state_percent": {"Np 5f": 56, "S 3p": 41, "Ba 5d": 1, "Np 6d": 1, "the rest": 2}, "shares_of_the_lowest_empty_state_percent": {"Np 5f": 63, "S 3p": 29, "Np 6d": 2, "the rest": 6}}, "structure": {"cell": {"a": 5.23, "c": 27.024}, "sites": [["Cs", "4e", 0, 0, 0.1836], ["Ba", "2a", 0, 0, 0], ["Np", "4e", 0, 0, 0.4052], ["S", "2b", 0, 0, 0.5], ["S", "4e", 0, 0, 0.3148], ["S", "8g", 0, 0.5, 0.0854]], "relaxed_in": "r²SCAN+rVV10", "starting_structure": "a calculated one from the Alexandria database"}, "ground_state": {"method": "r²SCAN+rVV10", "program": "our DFT code", "energy_above_hull_meV_per_atom": 70, "magnetic_order": "antiferromagnetic"}, "notes_on_the_results": {"notes": ["Part of Np 6d lies far down, among the s bands, which pull its lower mark down to −12.0 eV, and can pull its centre too, which comes out at −4.61 eV, so neither is given as a value.", "The highest energy at which Cs 5p holds most of the states is −7.57 eV, and the next band begins 3.45 eV above that. The highest energy at which Ba 5p holds most of the states is −12.77 eV, with no empty range between that and the next filled states.", "The remaining notes are on the crystal's structure and ground state.", "In its magnetic order, a distortion strains the crystal by up to 0.5% and shifts atoms by up to 0.02 Å, which is averaged out in the structure that is given."]}, "run_times": {"this_property": ["Our DFT code, r²SCAN+rVV10 single point with density of states, 2 runs (24 atoms, 108 k-points, 726-point k-mesh for the density of states, spin-polarised): 6.0 to 12 min each on 16 vCPUs.", "Of these, the runs added for the analysis of the shells (methods run: r²SCAN+rVV10) used 3.1 vCPU-hours.", "Of these, the runs added for the analysis of the band edges (methods run: r²SCAN+rVV10) used 96 vCPU-minutes.", "A calculation may also rest on runs that weren't added for it."]}}